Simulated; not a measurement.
{"step": "CH3I* → CH3* + I*", "face": "D0₂₃-ZrAl₃(110)", "about": "Part of a network of reactions for the thermal atomic layer deposition of ZrAl3 on itself. The slab was cut from the crystal at rev-vdW-DF2's lattice (a = 4.007, c = 17.296 Å), and is 8.6 Å thick, with its lowest 57% of atoms held and Al outermost. In rev-vdW-DF2 it had the lowest surface energy of 26 endings of 5 low-index faces that aren't polar, each in its smallest cell, at chemical potentials midway between those of the film's equilibria with its two neighbouring solids. In rev-vdW-DF2's tests of this slab with Cl, CO and an adatom, a finer k-mesh than the energies' moved an energy of adsorption by up to 0.03 eV (1.9%), a wider cell (where the site was the same) by 0.01 eV (0.7%), and more held layers by 0.05 eV (3.6%), where the percentages are of those energies' mean size. The film is taken to be this form of the crystal, though it may grow in another, or be amorphous.", "method": "Plane-wave PAW DFT in our DFT code. rev-vdW-DF2 made the structures and vibrations, from starts that learned potentials proposed, and r²SCAN+rVV10, optB88-vdW and RPBE are single points on those structures. optB88-vdW is close kin to rev-vdW-DF2, so their agreement shows little, and RPBE has no dispersion, so it binds large fragments too weakly. A star marks what is adsorbed. Each fragment is alone in its cell on a clean face, where a film that grows is crowded and rough. Energies are electronic, with no zero-point energy unless they say so. The slab is Al66Zr18, with its lowest 48 atoms held, in a cell of 1.47 nm² by 27.5 Å, with a dipole correction. Its k-mesh is 2×2 shifted for structures and 3×3 shifted for energies, which are extrapolated from a Gaussian smearing of 0.2 eV. Each energy had a search for lower electronic states. rev-vdW-DF2's also tested for a magnet, and the other methods have spin only where it found one. Wavenumbers are with the slab held still, so by the reduced mass the stretch of a bond to one of its atoms is too low, by up to about half where that atom is much the lighter. Reactants and products are each at their lowest found, and apart, from runs that aren't among those timed here. Free molecules and solids were relaxed in rev-vdW-DF2 too, in cells and meshes of their own, and each method has one cutoff for them and the slab. Atoms count as bonded within 1.22 times the sum of their covalent radii plus 0.1 Å, and hollows of different stacking aren't told apart.", "search": "The learned potential PET-MAD began 18 scans and 40 guesses with the bonds half made, and refined the lowest, which it also tried at 24 other places. Another learned potential climbed from 32 copies of the lowest tops. DFT tried 3 of the lowest paths, and a lower one may exist. Moves between sites and conformers are taken to be faster than the step. One calculator jumped between all these structures, which is the likely cause of any warning on its trajectory's energy.", "known_errors": ["Against 15 barriers of small molecules on Ru, Rh, Ir and NiAl, derived from measurements (three are those of functionals that match molecular beams, one of them RPBE), the mean absolute error was 0.41 eV (46% of the mean size) in rev-vdW-DF2, 0.50 (55%) in r²SCAN+rVV10, 0.35 (39%) in optB88-vdW and 0.16 (18%) in RPBE. On average rev-vdW-DF2 put the 7 from the gas 0.56 eV (77%) too low, the 5 splittings on the surface 0.29 eV (31%) too low and the 3 recombinations 0.28 eV (22%) too high. In rev-vdW-DF2, 29 differences between them of over 0.2 eV (0.87 on average) were 58% off, and 86% had the right sign. So rev-vdW-DF2 missed our pass mark (0.2 eV and 25%, with differences under 50% off and 85% right in sign). RPBE met it. Trends between faces are barely tested. No measured case had a halogen, a precursor or a large ligand, or was on Mo or a silicide.", "A random 162 steps were searched again on PET-MAD alone, about three times as hard and from another seed. In rev-vdW-DF2 its top was over 0.1 eV lower (about 14% of a typical barrier) in 24, and that much higher in 11. Only 10 of the lower ones were converged saddles that lead to the products, and those were at most 0.5 eV lower.", "As a test of the program alone, VASP made r²SCAN+rVV10 single points on the same structures for 1099 steps of smaller fragments without spin. Its barriers differed from our DFT code's by a mean 0.004 eV (0.6% of their mean size), and by at most 0.03."], "outcome": "The top is a saddle that was converged on DFT's forces, with a negative curvature along its mode. DFT relaxations from its two sides gave the structures before and after it. Those could stop at 0.05 eV/Å, so either may be a shelf and no true minimum.", "top_above_the_reactants_eV": {"r²SCAN+rVV10": 0.53, "optB88-vdW": 0.45, "RPBE": 0.54}, "top_above_the_free_molecule_eV": {"r²SCAN+rVV10": 0.01, "optB88-vdW": -0.09, "RPBE": 0.48, "signs": "differ, but only by RPBE's"}, "reaction_energy_eV": {"rev-vdW-DF2": -1.86, "r²SCAN+rVV10": -1.98, "optB88-vdW": -1.89, "RPBE": -1.8, "range": "0.18 eV, 10% of their mean size (0.12 eV without RPBE)", "signs": "agree"}, "rates": {"about": "By transition-state theory, at kT/h over the highest in free energy of the top and the two sides, with no tunnelling, diffusion or count of equivalent paths. Where two fragments meet, a constant is per site, and is to be multiplied by both coverages. The adsorbate's atoms vibrate harmonically on a rigid slab, with imaginary modes and those under 50 cm⁻¹ raised to that, which understates the entropy of what is loosely bound.", "°C": [200, 300, 400], "forward": {"rev-vdW-DF2_zero_point_change_to_the_top_eV": -0.06, "rev-vdW-DF2_prefactor_over_the_top_at_300_°C_per_s": "1.0e+12", "log10_rate_constant_per_s": {"rev-vdW-DF2": [7.7, 8.5, 9.1], "r²SCAN+rVV10": [7.0, 7.9, 8.6], "optB88-vdW": [7.9, 8.6, 9.2], "RPBE": [6.9, 7.9, 8.5], "range": [1.0, 0.7, 0.7], "range_without_RPBE": [0.9, 0.7, 0.6]}}, "backward": {"rev-vdW-DF2_zero_point_change_to_the_top_eV": -0.02, "rev-vdW-DF2_prefactor_over_the_top_at_300_°C_per_s": "2.5e+12", "log10_rate_constant_per_s": {"rev-vdW-DF2": [-12.1, -7.8, -4.8], "r²SCAN+rVV10": [-14.1, -9.4, -6.2], "optB88-vdW": [-12.4, -8.0, -5.0], "RPBE": [-12.4, -8.0, -5.0], "range": [2.0, 1.6, 1.4], "range_without_RPBE": [2.0, 1.6, 1.4]}}, "from_the_gas": {"about": "Of an ideal gas that is trapped at every collision, and then either leaves or takes this step, on 15 sites a nm².", "collisions_per_site_and_s_at_10_Pa": [6800.0, 6200.0, 5700.0], "log10_chance_per_collision": {"rev-vdW-DF2": [-2.3, -2.3, -2.2], "r²SCAN+rVV10": [-2.9, -2.7, -2.6], "optB88-vdW": [-1.8, -1.8, -1.8], "RPBE": [-7.9, -6.8, -6.1], "range": [6.1, 5.0, 4.3], "range_without_RPBE": [1.1, 0.9, 0.8]}}}, "in_rev-vdW-DF2": {"apart": {"CH3I*": "I to 1 Al", "CH3*": "C to 1 Al", "I*": "I to 2 Al"}, "along_the_path": {"before": {"eV_against_the_top_on_the_structures_mesh": -0.44, "parting_C1–I5_Å": 2.19, "bonded": "I to 1 Al"}, "top": {"eV_against_the_top_on_the_structures_mesh": 0.0, "parting_C1–I5_Å": 2.64, "bonded": "I to 1 Al"}, "after": {"eV_against_the_top_on_the_structures_mesh": -2.26, "parting_C1–I5_Å": 4.56, "bonded": "C to 1 Al; I to 2 Al"}}, "at_the_top": {"bonds_to_the_slab_Å": {"I5–Al(s)": [2.67]}, "own_bonds_Å": {"C1–H2": 1.09, "C1–H3": 1.09, "C1–H4": 1.09}, "bader_charge_e": -0.54, "bader_charges_e": {"C1": -0.22, "H2": 0.03, "H3": 0.05, "H4": 0.03, "I5": -0.43}, "work_function_eV": {"clean": 4.21, "with_it": 4.21}, "largest_move_of_a_slab_atom_Å": 0.05, "wavenumbers_cm-1": "296i 24 29 82 95 166 250 558 697 758 1344 1373 2976 3137 3167", "structure_Å": "C1 0.00 0.00 2.76; H2 -0.71 0.64 2.23; H3 0.38 0.37 3.72; H4 0.64 -0.69 2.21; I5 -1.85 -1.88 2.66; Al(s) -1.56 -1.55 0.03"}}, "notes": ["No barrier was sought between the gas and its adsorbed state."], "run_times": ["a search for a fragment's poses with the learned potential PET-MAD (89 atoms): 162 s on 16 vCPUs (AMD EPYC).", "a search for a step's saddles with the learned potential PET-MAD (89 atoms): 999 s on 16 vCPUs (AMD EPYC).", "rev-vdW-DF2 search for a saddle and its ends in our DFT code, with the learned potential PET-MAD choosing the steps, 2 runs (89 atoms): 284 to 756 s each on 16 vCPUs (AMD EPYC, Intel Xeon).", "rev-vdW-DF2 relaxation of a slab in our DFT code (84 atoms): 34 s on 16 vCPUs (Intel Xeon).", "rev-vdW-DF2 single point on a slab in our DFT code, with a search for lower electronic states, 3 runs (84 to 89 atoms): 20 to 494 s each on 16 vCPUs (AMD EPYC, Intel Xeon).", "r²SCAN+rVV10 single point on a slab in our DFT code, with a search for lower electronic states, 2 runs (84 to 89 atoms): 112 to 180 s each on 16 vCPUs (AMD EPYC, Intel Xeon).", "optB88-vdW single point on a slab in our DFT code, with a search for lower electronic states, 2 runs (84 to 89 atoms): 51 to 71 s each on 16 vCPUs (AMD EPYC, Intel Xeon).", "RPBE single point on a slab in our DFT code, with a search for lower electronic states, 2 runs (84 to 89 atoms): 30 to 38 s each on 16 vCPUs (AMD EPYC).", "searches for saddles and their ends with a learned potential, and not DFT (89 atoms): 8 s on one shared H100.", "rev-vdW-DF2 force constants of an adsorbate by finite differences in our DFT code (89 atoms): 511 s on 16 vCPUs (Intel Xeon)."]}